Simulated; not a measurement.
{"formula": "BiCuNiO4", "space_group": "Imma", "property": "band gap", "method": {"name": "HSE06, without phonons or spin–orbit coupling", "program": "dft", "known_error": "In our tests on 44 magnetic insulators of 3d metals, HSE06 missed the measured gap, mostly an edge of absorption, by 0.7 eV on average, and was usually too wide."}, "notes": ["Whether the gap is direct is judged in the zone of the magnetic cell, which is twice as large as the crystal's primitive cell and folds its bands.", "Spin–orbit coupling, which is left out, may narrow or close this gap.", "In our tests on 266 insulators with bismuth, it took 0.45 eV off the gap in the median, and up to 1.7.", "HSE06 can hold up moments and open a false gap in a compound that is really a metal, as many with one d electron or a mixed valence are.", "HSE06 with spin–orbit coupling isn't set up here for magnets.", "The remaining notes are on the crystal's structure and ground state.", "r²SCAN binds monovalent Cu in oxides too weakly against divalent Cu and the metal, by about 0.1 eV for each Cu atom in our test against measurement. So it makes Cu₂O unstable against CuO and Cu, though the real one is stable.", "r²SCAN+U can choose the wrong magnetic order, or give one to a crystal that really has none."], "caution": "The crystal's structure or ground state is in some doubt; see the notes after the results.", "structure": {"cell": {"a": 6.059, "b": 6.538, "c": 8.655}, "sites": [["Bi", "4a", 0, 0, 0], ["Cu", "4e", 0, 0.25, 0.6421], ["Ni", "4c", 0.25, 0.25, 0.25], ["O", "8h", 0, 0.0269, 0.2448], ["O", "8i", 0.243, 0.25, 0.0059]], "relaxed_in": "r²SCAN+U (U = 2.4 eV on Ni)", "starting_structure": "a calculated one from the Alexandria database"}, "values": {"band_gap_eV": 0.24, "gap_type": "indirect", "least_direct_gap_eV": 0.38, "band_gap_with_spin_orbit_eV": null, "sizes_of_the_largest_moments_within_atomic_spheres_μB": {"Ni": 1.71, "Cu": 0.22, "O": 0.13}}, "ground_state": {"method": "r²SCAN+U", "program": "dft", "energy_above_hull_meV_per_atom": 159, "band_gap_eV": 0.0, "band_gap_with_spin_orbit_eV": 0.0, "magnetic_order": "antiferromagnetic"}, "notes_on_the_results": {"notes": ["The remaining notes are on the crystal's structure and ground state.", "The crystal comes out as a metal with its U, which suits insulators: a U favours moments, and an order of charges or orbitals that would open a gap can be missed."]}, "run_times": {"this_property": ["HSE06 single point with band energies, 3 runs (28 atoms, 54 k-points, spin-polarised): from 99 s (bands at 4 k-points) to 2.2 min (bands at 9 k-points) on 32 vCPUs (AMD EPYC), summing to 6.0 min.", "PBEsol+U single point, 2 runs (28 atoms, 8 k-points, spin-polarised): 11 s each on 4 vCPUs (AMD EPYC).", "PBEsol+U search for the lowest filling of the orbitals (28 atoms, 8 k-points, spin-polarised, light settings): 21 s on 4 vCPUs (AMD EPYC).", "Together these used 3.3 vCPU-hours."]}}